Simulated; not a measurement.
{"formula": "KIrAsO6", "space_group": "P312", "property": "effective masses", "method": {"name": "r²SCAN without spin–orbit coupling or phonons, as the bare bands' conductivity masses, averaged over each edge's carriers at 300 K", "program": "The DFT code and BoltzTraP2 26.3.1", "known_error": "We have no test on magnets or on bands as narrow as its holes', whose masses depend strongly on the functional, and whose real carriers often hop as small polarons."}, "notes": ["A carrier's mass is the harmonic mean over directions.", "The distance to the next band is the least at one k-point, among the states within 0.1 eV of the edge.", "The masses are averaged over magnetic domains.", "Spin–orbit coupling on its heavy atoms can change the masses markedly.", "The moments are held in their order, which a real crystal may have lost at 300 K. Another order, even of nearly the same energy, can halve or double a heavy mass.", "Values are capped at 50 mₑ. A heavier mass is only rough, and the interpolation's noise can make it far too light.", "The remaining notes are on the crystal's structure and ground state.", "The magnetic orders were compared without spin–orbit coupling, which is strong on Ir, and can change which is lowest.", "r²SCAN can choose the wrong magnetic order, or give one to a crystal that really has none."], "caution": "Some of these results are doubtful; see the notes after them.", "values": {"electron_mass_mₑ": 1.8, "electron_masses_by_direction_mₑ": {"in the ab plane": 1.2, "along c": 13}, "electron_density_of_states_mass_mₑ": 2.3, "effective_density_of_conduction_states_at_300_K_per_cm3": 8.6e+19, "distance_to_the_next_conduction_band_of_its_spin_eV": 0.56, "hole_mass_mₑ": 7.9, "hole_masses_by_direction_mₑ": {"in the ab plane": 5.3, "along c": "over 50"}, "hole_density_of_states_mass_mₑ": 10, "effective_density_of_valence_states_at_300_K_per_cm3": 8.3e+20, "distance_to_the_next_valence_band_of_its_spin_eV": 0.14}, "structure": {"cell": {"a": 5.017, "c": 6.02}, "sites": [["K", "1a", 0, 0, 0], ["Ir", "1d", "1/3", "2/3", 0.5], ["As", "1f", "2/3", "1/3", 0.5], ["O", "6l", 0.3817, 0.0122, 0.3277]], "relaxed_in": "r²SCAN", "starting_structure": "a calculated one from the Alexandria database"}, "ground_state": {"method": "r²SCAN", "program": "dft", "energy_above_hull_meV_per_atom": 54, "magnetic_order": "antiferromagnetic", "kind_of_order_is_decided_in_this_method": false}, "notes_on_the_results": {"notes": ["Holes: 5.33 mₑ in the ab plane and 160 along c, with a harmonic mean of 7.86. Their density-of-states mass, with all bands and valleys, is 10.3 mₑ. At the edge's own wavevector, the next band of its spin lies 0.27 eV lower. Among the states within 0.1 eV of the edge, that vertical distance falls to about 0.14 eV.", "The gap of these bands, 0.38 eV, is well under HSE06's, 1.58, but HSE06 can overstate the gaps of such compounds, so either may be the nearer.", "The real crystal may be a metal, without these band edges.", "The magnetic cell is twice as large as the crystal's primitive cell. That folds the bands, so the next band can be the same one, brought from another wavevector.", "The remaining notes are on the crystal's structure and ground state.", "The magnetic order is undecided, since the states that were compared may fill their orbitals differently.", "Without a U, the gap in r²SCAN of a compound with moments on an open d shell can be several times too narrow."]}, "run_times": {"this_property": ["r²SCAN single point with band energies, 5 runs (18 atoms, 144 k-points, spin-polarised): from 36 s (bands at 66 k-points) to 2.0 min (bands at 320 k-points) on 16 vCPUs, summing to 5.8 min.", "BoltzTraP2, band interpolation and Boltzmann transport (18 atoms, 8 bands, 468 irreducible k-points): 5 s on 4 vCPUs (AMD EPYC).", "Together these used 93 vCPU-minutes."]}}